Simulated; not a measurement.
{"formula": "Na2Y2B2TeO10", "space_group": "P2_1/c", "property": "spin–orbit splittings at the band edges", "method": {"name": "r²SCAN with spin–orbit coupling", "program": "dft", "known_error": "In our tests on 11 semiconductors with no atom heavier than tellurium, r²SCAN's split-off energies were typically 5% under the measured ones (in Carrier and Wei, arXiv:cond-mat/0403409), while its gaps are usually too narrow, and its spin splittings have had only one test against measurement (Sakano et al., arXiv:1205.3005)."}, "notes": ["The bands, and so the gap, were made self-consistent with spin–orbit coupling, with no atom moved.", "The crystal has an inversion, which with time reversal keeps every level twofold, so no band's spins are split.", "Coordinates of k are in the reciprocal axes of the conventional cell.", "The remaining notes are on the crystal's structure and ground state.", "The gap in r²SCAN is typically 20 to 30% too narrow, by our tests."], "structure": {"cell": {"a": 6.29, "b": 9.968, "c": 6.743, "beta": 104.03}, "sites": [["Na", "4e", 0.4122, 0.1098, 0.8331], ["Y", "4e", 0.1262, 0.6667, 0.0229], ["B", "4e", 0.3373, 0.1, 0.3708], ["Te", "2a", 0, 0, 0], ["O", "4e", 0.0086, 0.1492, 0.8237], ["O", "4e", 0.1595, 0.6156, 0.3639], ["O", "4e", 0.2013, 0.0609, 0.4907], ["O", "4e", 0.2914, 0.0592, 0.1635], ["O", "4e", 0.4824, 0.6751, 0.0589]], "relaxed_in": "r²SCAN", "starting_structure": "a measured one from the Crystallography Open Database"}, "values": {"r²SCAN_gap_without_the_coupling_eV": 3.91, "r²SCAN_gap_with_the_coupling_eV": 3.91, "valence_top_at": "zone-boundary point k = (0, 0.5, 0.5)", "conduction_bottom_at": "Γ", "valence_spin_splitting_meV": 0, "valence_spin_splitting_coefficient_α_eV_Å": 0, "conduction_spin_splitting_meV": 0, "conduction_spin_splitting_coefficient_α_eV_Å": 0}, "ground_state": {"method": "r²SCAN", "program": "dft", "energy_above_hull_meV_per_atom": 0, "magnetic_order": "none"}, "notes_on_the_results": {"notes": ["Without the coupling, neither edge is a threefold level that lies clear of the other bands, so no split-off energy is given."]}, "run_times": {"this_property": ["r²SCAN+SOC single point with band energies (34 atoms, 24 k-points, with a search for the band edges over many further k-points): 28 s on 16 vCPUs (AMD EPYC)."]}}